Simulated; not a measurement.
{"formula": "LaF3", "space_group": "P6_3/mmc", "property": "effective masses", "method": {"name": "r²SCAN without spin–orbit coupling or phonons, as the bare bands' conductivity masses, averaged over each edge's carriers at 300 K", "program": "The DFT code and BoltzTraP2 26.3.1"}, "notes": ["A carrier's mass is the harmonic mean over directions.", "The distance to the next band is the least at one k-point, among the states within 0.1 eV of the edge.", "Values are capped at 50 mₑ. A heavier mass is only rough, and the interpolation's noise can make it far too light.", "Coordinates of k are in the reciprocal axes of the conventional cell.", "The remaining notes are on the crystal's structure and ground state.", "A real form can lie above another if it is made at high pressure or temperature. DFT can also misrank two forms, as r²SCAN puts rutile above anatase, and hcp Co above bcc.", "The gap of a halide in r²SCAN is typically 25 to 35% too narrow, by our tests."], "caution": "Some of these results are doubtful; see the notes after them.", "structure": {"cell": {"a": 4.159, "c": 7.341}, "sites": [["La", "2c", "1/3", "2/3", 0.25], ["F", "2b", 0, 0, 0.25], ["F", "4f", "1/3", "2/3", 0.58]], "relaxed_in": "r²SCAN", "starting_structure": "a calculated one from the Open Quantum Materials Database"}, "values": {"electron_mass_mₑ": 43, "electron_masses_by_direction_mₑ": {"in the ab plane": 32, "along c": "over 50"}, "electron_density_of_states_mass_mₑ": "over 50", "conduction_bottom_at": "near k = (0.33, 0.3, 0.03)", "distance_to_the_next_conduction_band_eV": 0.0, "hole_mass_mₑ": 1.4, "hole_masses_by_direction_mₑ": {"in the ab plane": 6.3, "along c": 0.55}, "hole_density_of_states_mass_mₑ": 2.7, "effective_density_of_valence_states_at_300_K_per_cm3": 1.1e+20, "valence_top_at": "Γ", "distance_to_the_next_valence_band_eV": 0.35}, "ground_state": {"method": "r²SCAN", "program": "dft", "energy_above_hull_meV_per_atom": 19, "magnetic_order": "none"}, "notes_on_the_results": {"notes": ["Electrons, whose edge lies at a point near k = (0.33, 0.3, 0.03): 32.4 mₑ in the ab plane and 140 along c, with a harmonic mean of 43.4. Their density-of-states mass, with all bands and valleys, is 56 mₑ. Two bands meet at the edge, to within 5 meV.", "HSE06 puts the conduction bottom near k = (0.4, 0.2, 0.33), so the electrons' masses may differ from these.", "The remaining notes are on the crystal's structure and ground state.", "The crystal's relaxation began in space group Cmcm with 8 atoms in the primitive cell, and ended within 0.03 Å of the higher symmetry of space group P6_3/mmc.", "The crystal lies 19 meV per atom above another structure of this formula, a measured one (COD 9017319) in space group P-3c1."], "on_the_method": {"known_error": "We have no test on bands as narrow as its electrons', whose masses depend strongly on the functional, and whose real carriers often hop as small polarons, while in our tests the holes' masses of nine semiconductors were 13% off HSE06's."}}, "run_times": {"this_property": ["r²SCAN single point with band energies, 3 runs (8 atoms, 108 k-points): from 7 s (bands at 1 k-point) to 21 s (bands at 251 k-points) on 4 vCPUs (Intel Xeon), summing to 44 s.", "r²SCAN single point with band energies, 3 runs (8 atoms, 108 k-points): from 7 s (bands at 279 k-points) to 10 s (bands at 320 k-points) on 16 vCPUs (Intel Xeon), summing to 24 s.", "BoltzTraP2, band interpolation and Boltzmann transport (8 atoms, 15 bands, 583 irreducible k-points): 19 s on 4 vCPUs (AMD EPYC).", "Together these used 11 vCPU-minutes."]}}